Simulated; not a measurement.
{"property": "adsorption energy", "adsorbate": "SiMe3(NMe2)", "adsorbate_name": "(dimethylamino)trimethylsilane", "adsorbate_formula": "C5H15NSi", "surface": "bare Cu(110)", "series": ["Adsorption of SiMe3(NMe2) on bare Cu, changing the face"], "definition": "The energy of the slab with one adsorbate, less those of the relaxed clean slab and the free adsorbate, so that a negative one means binding. It has no zero-point, thermal or spin–orbit term.", "method": "Plane-wave PAW DFT, with a dipole correction and Gaussian smearing of 0.2 eV, extrapolated to none. r²SCAN+rVV10 relaxed the slabs at a cutoff of 570 eV with a shifted 2×2 mesh, and their energies are single points with a shifted 4×4 mesh. rev-vdW-DF2 and vdW-DF2 each relaxed the lowest structure and its references again, with no search of its own (so a looser form may be lower in it) and with the slab scaled to its own lattice, at 510 eV (570 for vdW-DF2). The free adsorbate is in a box, at Γ with 0.01 eV of smearing, relaxed from a conformer that the learned potential OrbMol chose. The DFT code's cutoffs are the middle of a smooth edge, and its single points have its search for lower electronic states. The slab's runs have no spin.", "slab": "The slab was cut from the bulk crystal, with 6 atomic layers. The lowest 2 are held at the bulk's places. Its cell has 72 Cu, and one adsorbate on one side, which is 0.93 per nm².", "search": "The learned potential PET-MAD with D3 and another learned potential proposed poses from 240 starts and 48 further moves. DFT took a few steps in 10 trials, and went on to relax 5. The search was for the whole molecule, and didn't look for its reactions, whose products may lie much lower. Starts were put in contact, so a barrier may lie between the gas and a structure here.", "known_errors": "Against 16 measured energies of NH₃ and small organic molecules on Cu, Ag, Au and Pt, r²SCAN+rVV10 failed our check. It missed them by 0.22 eV on average (31% of their mean), always binding too strongly, and changes between like cases by 0.22 eV (42%). The other methods' errors in the energies were 11% in rev-vdW-DF2, 34% in vdW-DF2 and 55% in RPBE (4 cases). None of those adsorbates had Si. Against the RPA on its own structures, on Cu, Ru, Mo and TiN, r²SCAN+rVV10 bound molecules more strongly by 0.42 eV on average (44%, in 38 cases), and atoms and radicals by 0.45 eV (12%, in 17). rev-vdW-DF2 did so by 21% and 13%. In 70 random cases, two searches that were at least as thorough as this one differed by over 0.05 eV in five (by up to 1.2 eV, or about 50%), and in a sixth only one of them found a minimum with the molecule whole. So a lower structure is missed in a few per cent or more. In 25 cases, 1.3 to 2 times the area moved the energy by 0.02 eV on average (1%), and 0.19 at most. On ten metallic faces two more held layers moved CO's and O's energies by 0.06 eV on average (2%), and by 0.13 at most.", "adsorption_energy_eV": {"r²SCAN+rVV10": -1.3, "rev-vdW-DF2": -1.01, "vdW-DF2": -0.75}, "agreement": "The 3 functionals agree on the sign. They span 0.55 eV, or 42% of r²SCAN+rVV10's value.", "log10_of_the_desorption_rate_per_s": {"about": "Only an estimate, which takes the binding energy for the barrier. Its prefactor of 1e16 per second is assumed, and could be off by two or three powers of ten. Each 0.1 eV of error in the energy is about another, and r²SCAN+rVV10 mostly binds too strongly, so the true rate is probably higher, and may lie outside the range. A reaction may come first.", "150 °C": {"r²SCAN+rVV10": 1, "range_over_the_functionals": [1, 7]}, "300 °C": {"r²SCAN+rVV10": 5, "range_over_the_functionals": [5, 9]}}, "in_r²SCAN+rVV10": {"geometry": {"about": "A bond here is a distance within 0.4 Å of the sum of two covalent radii, or 0.3 Å with H.", "binding": "Its N is bonded to 1 Cu of the surface.", "bonds_to_the_surface": {"adsorbate N (which had bonds to 2 C and 1 Si) to surface Cu": {"ang": [2.15], "bond_index_ICOBI": [0.18]}}, "height_of_its_lowest_N_over_the_outermost_Cu_ang": 2.3, "its_most_changed_bonds_free_and_adsorbed_ang": {"Si–N": [[1.735, 1.805]], "C–N": [[1.449, 1.48], [1.449, 1.478]], "Si–C": [[1.869, 1.858], [1.869, 1.862], [1.877, 1.873]]}, "angles_free_and_adsorbed_deg": {"at its bonded N": [[111.6, 120.0, 120.1], [107.8, 110.1, 110.9]]}, "largest_move_in_the_slab_but_for_H_ang": {"Cu": 0.18}, "shortest_distance_to_its_periodic_images_ang": 5.02}, "parts_of_the_energy_eV": {"straining_the_slab": 0.09, "straining_the_adsorbate": 0.19, "between_its_periodic_images_without_the_slab": -0.01, "joining_the_two_in_those_shapes": -1.57}, "rVV10's_term_within_the_whole_eV": -0.62, "bader_charges_e": {"net_on_the_adsorbate's_atoms": -0.01, "at_its_closest_bonds_before_and_after": {"adsorbate N (which had bonds to 2 C and 1 Si)": [-1.51, -1.42], "surface Cu": [-0.01, 0.18]}}, "dipole_of_the_free_adsorbate_debye": 0.21, "work_function_clean_and_covered_eV": [4.53, 3.31], "d_band_centre_of_the_clean_site_from_the_fermi_level_eV": {"Cu": -2.44}, "other_relaxed_structures": [{"binding": "Its H is near enough to the surface's Cu for a long or partial bond.", "closest_bonds": ["adsorbate H (which had bonds to 1 C) to surface Cu, 1.94 Å"], "energy_from_the_same_zero_eV": -0.83}], "structure": {"about": "In Å, from the slab's nearest atom, with z along the outward normal.", "cell_ang": [[10.07, 0.0, 0.0], [0.0, 10.681, 0.0], [0.0, 0.0, 27.0]], "adsorbate": ["Si 0.72 -0.93 3.10", "C -0.03 -2.62 2.84", "H -0.38 -2.73 1.81", "H 0.71 -3.40 3.03", "H -0.88 -2.80 3.50", "C 2.51 -0.87 2.60", "H 2.69 -1.37 1.65", "H 3.11 -1.39 3.35", "H 2.90 0.15 2.53", "C 0.60 -0.46 4.91", "H 1.14 0.47 5.13", "H 1.06 -1.25 5.50", "H -0.43 -0.35 5.25", "C -1.68 0.11 2.43", "N -0.24 0.25 2.12", "C 0.16 1.64 2.44", "H -2.03 -0.89 2.15", "H -2.25 0.86 1.86", "H -1.89 0.28 3.49", "H 1.21 1.79 2.23", "H -0.05 1.88 3.49", "H -0.42 2.33 1.81"], "nearest_atoms_of_the_slab": ["Cu 0.00 0.00 0.00", "Cu 0.00 -3.58 -0.20", "Cu -2.56 0.00 -0.22", "Cu 2.54 0.01 -0.21", "Cu -0.01 3.58 -0.20", "Cu 2.52 -3.58 -0.20", "Cu -2.53 -3.56 -0.19", "Cu -2.52 3.57 -0.19", "Cu 3.78 -1.79 -1.33", "Cu 2.51 3.57 -0.19", "Cu 5.03 0.01 -0.20", "Cu -1.26 1.78 -1.32", "Cu 1.25 -1.77 -1.31", "Cu -1.26 -1.77 -1.31", "Cu 1.25 1.78 -1.31", "Cu -3.79 1.80 -1.32", "Cu 5.03 -3.57 -0.18"]}}, "as_the_other_functionals_relaxed_it": {"rev-vdW-DF2": {"lattice_longer_by_percent": 1.3, "bond_from_its_N_to_Cu_ang": 2.18}, "vdW-DF2": {"lattice_longer_by_percent": 5.4, "bond_from_its_N_to_Cu_ang": 2.37}}, "orbital_levels_from_the_vacuum_eV": {"about": "An empty level within 1.2 eV of the vacuum is left out.", "r²SCAN+rVV10": {"free_adsorbate": {"highest_filled": -4.97}}}, "runs_below": "They are those on the slab with its adsorbate, and any that ran out of memory. The references' had like inputs, and are left out with their warnings. The first steps were stopped after six on purpose, which the DFT code can call a failure.", "run_times": ["relaxations with a learned potential, and not DFT (94 atoms): 31 s on one shared H100.", "search for poses with the learned potential PET-MAD-S 1.6.0 and D3 (94 atoms): 865 s on 16 vCPUs (Intel Xeon).", "r²SCAN+rVV10 first steps from several poses in the DFT code, 3 runs (94 atoms): 967 to 2,085 s each on 8 vCPUs (AMD EPYC, Intel Xeon).", "r²SCAN+rVV10 relaxation, 5 runs (94 atoms): 190 to 943 s each on 8 vCPUs (AMD EPYC, Intel Xeon).", "r²SCAN+rVV10 single point, 3 runs (94 atoms): 503 to 769 s each on 16 vCPUs (AMD EPYC, Intel Xeon).", "rev-vdW-DF2 relaxation (94 atoms): 1,051 s on 8 vCPUs (Intel Xeon).", "rev-vdW-DF2 single point (94 atoms): 144 s on 16 vCPUs (AMD EPYC).", "vdW-DF2 relaxation (94 atoms): 883 s on 8 vCPUs (Intel Xeon).", "vdW-DF2 single point (94 atoms): 183 s on 16 vCPUs (AMD EPYC)."]}